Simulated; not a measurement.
{"property": "hyperfine couplings of a paramagnetic defect, as ESR and ENDOR would see them", "host": "monoclinic ZrO₂", "formula": "ZrO2", "defect": "Al on a site of Zr next to a vacancy of O", "symbol": "Al_Zr–v_O", "charge": 2, "spin_S": "1/2", "lies_on": "site 2 of O's 2 kinds (3 Zr at a mean 2.09 Å in the crystal)", "method": "Every coupling is calculated by DFT, and not measured, in the plane-wave PAW program VASP 6.6.1 (a patched build), with the tensors as in Szász, Hornos, Marsman and Gali (Phys. Rev. B 88, 075202). Each is under its method's name: the screened hybrid HSE06; DD-PBE0, an unscreened hybrid with a share of 1/ε∞ = 0.206 of exact exchange (with ε∞ from r²SCAN in our DFT code); the meta-GGA r²SCAN; or the GGA PBEsol. With less exact exchange a trapped carrier tends to spread further. The cell has 144 sites, on r²SCAN's lattice from our DFT code, with the Γ point alone, a cutoff of 400 eV and the PAW files Al_GW, O and Zr_sv_GW. The starting structure and the spin came from an earlier search over sites, shapes and spins, in r²SCAN and HSE06 in our DFT code. HSE06 relaxed it at that spin, aiming at forces under 0.05 eV/Å. Each method was then made self-consistent at that one structure and spin, from HSE06's orbitals. The contact term includes VASP's perturbative term for the core's polarisation at O, which VASP finds with a GGA's potential in every method. It leaves out the frozen core's polarisation at Al and Zr. The calculation is scalar-relativistic, with no spin–orbit coupling, and so has no g shift and no orbital term. It has no vibrations either. Nuclear spins, moments and abundances are from EasySpin's table, after Stone (IAEA INDC(NDS)-0658 and 0650).", "lab_check": "For nuclei other than transition-metal guests' own, the method passed its check against 73 measured couplings of 45 centres: HSE06's median error in a coupling's size was 7%, with 65 within 30%. DD-PBE0's was 7%, r²SCAN's 10% and PBEsol's 19%. HSE06's median error in 16 measured quadrupole couplings' sizes was 8%, and 58 of 71 centres had the point group of their source's model. Signs weren't checked, and many of the measured values were read from abstracts or from others' tables. Another 8 measured centres have no finished calculation.", "known_error": "In tests in HSE06 on a few centres, the largest coupling of the atom with the most spin changed by up to 7% in a cell twice as large (5 centres, in SiC, AlN, Si₃N₄ and HfO₂), by up to 3% with a higher cutoff and finer grids (9 centres), and by under 1% when relaxed further (10). In the first two of those tests, weaker couplings changed by up to 11% and 6%. All of those were at the Γ point. For five more centres in smaller cells of InGaZnO₄, In₂O₃ and ZnO, three of them at a mean-value point, the higher cutoff and finer grids changed none by over 4%. In narrower gaps the spin reaches further, and the errors are larger: for Se⁺ in Si, in PBEsol, 512 sites on a mesh changed the nearest Si's coupling by about 20%, and a weaker one by over a factor of two. Each PAW file was tested on a few small radicals or free ions, against all-electron X2C in PySCF in the same functional, with the coupling's operator by our own code. Each isotope below has VASP's error in a for the worst test with s-like spin, and for the worst with pure p or d spin, whose a comes from polarisation alone, where there was such a test. Those errors are percentages of the all-electron HSE06 value, and a positive one lies on the side away from zero. With p or d spin, much of r²SCAN's and PBEsol's difference from HSE06 in a is this error in the core's treatment, so b and the atoms' spins compare the functionals more fairly. The field gradients weren't tested in that way. Quadrupole couplings of B, Zn, Ga, Ge and In may be somewhat off. Searching 61 defects again, with three times the random moves, found a lower state at 7 of their 183 stable charges (4%).", "definitions": "Couplings are for H = S·A·I, with the state's whole spin S, and include the sign of the isotope's magnetic moment. The isotropic part a is the contact term. The axial part b is half of the dipolar principal value of largest size, so an axial tensor has a + 2b along its axis and a − b across it. At g = 2, 28.0 MHz splits a line by 1 mT. Vzz is the electric field gradient's principal value of largest size, and η is |Vxx − Vyy|/|Vzz|. In the methods other than HSE06, b and Vzz are from the principal values whose axes lie nearest to HSE06's. An atom's spin is the net spin, in electrons, of all the space that is nearer to it than to any other atom, so a vacancy's is shared among its neighbours. The parts by angular momentum are those within its PAW sphere, which misses much of a diffuse orbital and can take in some of a neighbour's. Places are in Å from the defect's middle. They and the axes are in the Cartesian frame of the primitive cell below. A small v is a vacancy.", "notes": ["The quadrupole coupling of Al may be somewhat too small, through its PAW file.", "A small a of Zr is rough, and wasn't used in finding the point group. The couplings were calculated with VASP's fine grid doubled. "], "structure_in_HSE06": {"in_words": "One Al lies 0.40 Å from a 7-fold site of Zr, with 5 O at 1.85 to 1.91 Å. A 3-fold site of O is empty, 2.45 Å from the Al. Of the host's other atoms, these have drawn apart: O–Zr from 2.05 to 3.09 Å.", "atoms_as_element_x_y_z_spin": ["Al 0.47 0.23 1.11 -0.01", "O -0.93 0.95 0.13 0.82", "O -0.86 -0.99 1.51 0.11", "O 1.49 -0.64 -0.19 0.00", "O 0.97 1.75 2.12 0.00", "O 1.45 -0.69 2.47 0.00", "Zr -2.34 0.89 -1.49 -0.02", "Zr 0.84 -1.88 -1.87 0.00", "O -0.15 -0.88 -3.46 0.00", "O 1.50 2.10 -0.49 0.02", "O -0.98 2.25 -2.10 0.05", "O -1.00 -2.76 -2.03 0.00", "O -3.24 -0.66 -0.18 0.01", "O -2.90 -0.61 -2.80 0.00"]}, "spin_on_all_atoms_by_element": {"HSE06": {"Al": -0.01, "O": 1.02, "Zr": -0.01}, "DD-PBE0": {"Al": -0.01, "O": 1.02, "Zr": -0.01}, "r²SCAN": {"Al": -0.01, "O": 1.02, "Zr": -0.01}, "PBEsol": {"Al": -0.01, "O": 1.02, "Zr": -0.01}}, "isotopes": {"²⁷Al": {"I": "5/2", "γ/2π_MHz/T": 11.103, "Q_barn": 0.1466, "natural_abundance_percent": 100.0, "tests_on_radicals": {"with s-like spin": {"all_electron_a_in_HSE06_MHz": 640, "VASP's_error_percent": {"HSE06": -1, "r²SCAN": -5, "PBEsol": 0}}, "with pure p spin": {"all_electron_a_in_HSE06_MHz": -118, "VASP's_error_percent": {"HSE06": 4, "r²SCAN": 11, "PBEsol": -4}}, "VASP's_error_in_b_in_HSE06_percent": 0}}, "¹⁷O": {"I": "5/2", "γ/2π_MHz/T": -5.774, "Q_barn": -0.0256, "natural_abundance_percent": 0.038, "tests_on_radicals": {"with s-like spin": {"all_electron_a_in_HSE06_MHz": -275, "VASP's_error_percent": {"HSE06": 3, "r²SCAN": 15, "PBEsol": 6}}, "with pure p spin": {"all_electron_a_in_HSE06_MHz": -58.8, "VASP's_error_percent": {"HSE06": 5, "r²SCAN": 69, "PBEsol": 19}}, "VASP's_error_in_b_in_HSE06_percent": 2}}, "⁹¹Zr": {"I": "5/2", "γ/2π_MHz/T": -3.975, "Q_barn": -0.176, "natural_abundance_percent": 11.22, "tests_on_radicals": {"with pure d spin": {"all_electron_a_in_HSE06_MHz": 241, "VASP's_error_percent": {"HSE06": 16, "r²SCAN": 58}}, "with s-like spin": {"all_electron_a_in_HSE06_MHz": -255, "VASP's_error_percent": {"HSE06": -12, "r²SCAN": -9, "PBEsol": -10}}, "VASP's_error_in_b_in_HSE06_percent": 0}}}, "about_the_shells": "No symmetry was imposed on the runs. The approximate point group has those of the crystal's operations that keep the nearby atoms within 0.07 Å (0.2 Å in a flexible network, if its bonds match), and the main spins and their couplings within 15%, in HSE06 or on a mesh if one was run. Spins and tensors are averaged over it, since the supercell and its k-point often have less symmetry than the defect. Where they split like nuclei by more than that, the group found is too low. A shell is the nuclei of one element that lie about as far from the defect's middle and whose principal values match within about 5% of the largest, by symmetry or by chance. Its values are their mean, and its place, neighbours and axis are those of one of them. Only the defect's own atoms, those with the most spin and the most strongly coupled are given, and none that lies nearly as close to the defect's image in the next cell. The values are for one frozen structure, whose spin can be gathered on fewer atoms than ESR finds. A real centre that hops or tunnels between like distortions shows their average, and one on another of the host's sites may differ.", "approximate_point_group": "C1", "shells": [{"nucleus": "²⁷Al", "count": 1, "role": "the defect's own", "place_Å": "0.47 0.23 1.11", "from_the_nearest_atom_with_the_most_spin_Å": 1.86, "neighbours": "5 O at 1.85 to 1.91 Å", "spin_on_each_atom": {"HSE06": -0.009, "DD-PBE0": -0.009, "r²SCAN": -0.01, "PBEsol": -0.007}, "spin_in_its_sphere_in_HSE06": {"s": -0.003, "p": -0.006, "d": -0.001}, "isotropic_a_MHz": {"HSE06": -29.0, "DD-PBE0": -28.3, "r²SCAN": -27.6, "PBEsol": -24.3}, "axial_b_MHz": {"HSE06": 1.29, "DD-PBE0": 1.27, "r²SCAN": 1.07, "PBEsol": 1.04}, "principal_values_in_HSE06_MHz": [-30.6, -29.9, -26.4], "axis_of_b_in_HSE06": "0.76 -0.38 0.53", "quadrupole_coupling_eQVzz/h_MHz": {"HSE06": 5.27, "DD-PBE0": 5.32, "r²SCAN": 5.22, "PBEsol": 5.66}, "η_in_HSE06": 0.44}, {"nucleus": "¹⁷O", "count": 1, "role": "the one with the most spin in HSE06", "place_Å": "-0.93 0.95 0.13", "neighbours": "1 Al at 1.86 Å and 1 Zr at 2.15 Å", "spin_on_each_atom": {"HSE06": 0.818, "DD-PBE0": 0.797, "r²SCAN": 0.755, "PBEsol": 0.642}, "spin_in_its_sphere_in_HSE06": {"s": 0.013, "p": 0.672}, "isotropic_a_MHz": {"HSE06": -52.3, "DD-PBE0": -47.6, "r²SCAN": -96.4, "PBEsol": -28.0}, "core's_part_of_a_in_HSE06_MHz": 107, "axial_b_MHz": {"HSE06": -125, "DD-PBE0": -122, "r²SCAN": -117, "PBEsol": -96.8}, "principal_values_in_HSE06_MHz": [-302, 74.0, 70.8], "axis_of_b_in_HSE06": "0.46 0.73 -0.51", "quadrupole_coupling_eQVzz/h_MHz": {"HSE06": -12.7, "DD-PBE0": -12.3, "r²SCAN": -11.4, "PBEsol": -8.87}, "η_in_HSE06": 0.22}, {"nucleus": "¹⁷O", "count": 1, "place_Å": "-0.86 -0.99 1.51", "from_the_nearest_atom_with_the_most_spin_Å": 2.38, "neighbours": "1 Al at 1.85 Å and 2 Zr at 2.09 to 2.20 Å", "spin_on_each_atom": {"HSE06": 0.115, "DD-PBE0": 0.125, "r²SCAN": 0.14, "PBEsol": 0.173}, "spin_in_its_sphere_in_HSE06": {"s": 0.005, "p": 0.101}, "isotropic_a_MHz": {"HSE06": -34.3, "DD-PBE0": -33.4, "r²SCAN": -40.2, "PBEsol": -27.3}, "core's_part_of_a_in_HSE06_MHz": 16.2, "axial_b_MHz": {"HSE06": -19.5, "DD-PBE0": -21.0, "r²SCAN": -23.3, "PBEsol": -26.8}, "principal_values_in_HSE06_MHz": [-73.4, -15.0, -14.5], "axis_of_b_in_HSE06": "-0.25 0.83 -0.51", "quadrupole_coupling_eQVzz/h_MHz": {"HSE06": -2.48, "DD-PBE0": -2.6, "r²SCAN": -2.67, "PBEsol": -3.14}, "η_in_HSE06": 0.82}, {"nucleus": "¹⁷O", "count": 1, "place_Å": "-0.98 2.25 -2.10", "from_the_nearest_atom_with_the_most_spin_Å": 2.58, "neighbours": "3 Zr at 2.02 to 2.23 Å", "spin_on_each_atom": {"HSE06": 0.051, "DD-PBE0": 0.054, "r²SCAN": 0.063, "PBEsol": 0.08}, "spin_in_its_sphere_in_HSE06": {"s": 0.002, "p": 0.047}, "isotropic_a_MHz": {"HSE06": -14.9, "DD-PBE0": -14.4, "r²SCAN": -17.6, "PBEsol": -12.0}, "core's_part_of_a_in_HSE06_MHz": 7.51, "axial_b_MHz": {"HSE06": -9.14, "DD-PBE0": -9.65, "r²SCAN": -10.9, "PBEsol": -12.7}, "principal_values_in_HSE06_MHz": [-33.2, -5.96, -5.58], "axis_of_b_in_HSE06": "0.11 -0.35 0.93", "quadrupole_coupling_eQVzz/h_MHz": {"HSE06": -1.15, "DD-PBE0": -1.18, "r²SCAN": -1.19, "PBEsol": -1.44}, "η_in_HSE06": 0.72}, {"nucleus": "⁹¹Zr", "count": 1, "place_Å": "-2.34 0.89 -1.49", "from_the_nearest_atom_with_the_most_spin_Å": 2.15, "neighbours": "6 O at 2.02 to 2.22 Å", "spin_on_each_atom": {"HSE06": -0.015, "DD-PBE0": -0.015, "r²SCAN": -0.016, "PBEsol": -0.014}, "spin_in_its_sphere_in_HSE06": {"s": -0.003, "p": -0.001, "d": -0.011}, "isotropic_a_MHz": {"HSE06": 13.9, "DD-PBE0": 13.3, "r²SCAN": 13.5, "PBEsol": 10.8}, "axial_b_MHz": {"HSE06": 0.54, "DD-PBE0": 0.49, "r²SCAN": 0.52, "PBEsol": 0.36}, "principal_values_in_HSE06_MHz": [15.0, 13.6, 13.1], "axis_of_b_in_HSE06": "0.56 -0.14 0.82", "quadrupole_coupling_eQVzz/h_MHz": {"HSE06": -68.0, "DD-PBE0": -67.8, "r²SCAN": -67.8, "PBEsol": -65.9}, "η_in_HSE06": 0.32}, {"nucleus": "¹⁷O", "count": 1, "place_Å": "1.50 2.10 -0.49", "from_the_nearest_atom_with_the_most_spin_Å": 2.76, "neighbours": "3 Zr at 2.07 to 2.16 Å", "spin_on_each_atom": {"HSE06": 0.018, "DD-PBE0": 0.02, "r²SCAN": 0.024, "PBEsol": 0.032}, "spin_in_its_sphere_in_HSE06": {"s": 0.001, "p": 0.017}, "isotropic_a_MHz": {"HSE06": -6.07, "DD-PBE0": -5.83, "r²SCAN": -7.2, "PBEsol": -4.83}, "core's_part_of_a_in_HSE06_MHz": 2.67, "axial_b_MHz": {"HSE06": -3.54, "DD-PBE0": -3.7, "r²SCAN": -4.33, "PBEsol": -5.16}, "principal_values_in_HSE06_MHz": [-13.1, -2.56, -2.5], "axis_of_b_in_HSE06": "0.87 0.42 -0.26", "quadrupole_coupling_eQVzz/h_MHz": {"HSE06": -0.83, "DD-PBE0": -0.86, "r²SCAN": -0.99, "PBEsol": -1.05}, "η_in_HSE06": 0.35}, {"nucleus": "⁹¹Zr", "count": 1, "place_Å": "-0.15 -1.75 3.45", "from_the_nearest_atom_with_the_most_spin_Å": 4.35, "neighbours": "7 O at 2.04 to 2.30 Å", "spin_on_each_atom": {"HSE06": 0.004, "DD-PBE0": 0.004, "r²SCAN": 0.004, "PBEsol": 0.006}, "spin_in_its_sphere_in_HSE06": {"s": 0.001, "p": 0.001, "d": 0.002}, "isotropic_a_MHz": {"HSE06": -5.49, "DD-PBE0": -5.79, "r²SCAN": -6.39, "PBEsol": -6.23}, "axial_b_MHz": {"HSE06": -1.66, "DD-PBE0": -1.83, "r²SCAN": -2.13, "PBEsol": -2.85}, "principal_values_in_HSE06_MHz": [-8.81, -3.89, -3.75], "axis_of_b_in_HSE06": "0.34 -0.30 0.89", "quadrupole_coupling_eQVzz/h_MHz": {"HSE06": -25.4, "DD-PBE0": -25.4, "r²SCAN": -25.2, "PBEsol": -25.4}, "η_in_HSE06": 0.34}, {"nucleus": "⁹¹Zr", "count": 1, "place_Å": "-1.76 3.03 -4.03", "from_the_nearest_atom_with_the_most_spin_Å": 4.73, "neighbours": "7 O at 2.04 to 2.28 Å", "spin_on_each_atom": {"HSE06": 0.002, "DD-PBE0": 0.002, "r²SCAN": 0.003, "PBEsol": 0.003}, "spin_in_its_sphere_in_HSE06": {"s": 0.001, "p": 0.001, "d": 0.001}, "isotropic_a_MHz": {"HSE06": -3.37, "DD-PBE0": -3.54, "r²SCAN": -4.02, "PBEsol": -3.68}, "axial_b_MHz": {"HSE06": -1.12, "DD-PBE0": -1.2, "r²SCAN": -1.41, "PBEsol": -1.82}, "principal_values_in_HSE06_MHz": [-5.6, -2.26, -2.23], "axis_of_b_in_HSE06": "0.40 -0.41 0.82", "quadrupole_coupling_eQVzz/h_MHz": {"HSE06": -27.1, "DD-PBE0": -27.1, "r²SCAN": -26.7, "PBEsol": -26.9}, "η_in_HSE06": 0.09}], "agreement_between_methods": {"about": "Each is against HSE06. The overlap is 1 − Σ|s − s′|/Σ(|s| + |s′|) over all atoms, and is 1 where their spins are the same. The counts and the mean are over the shells above that have a principal value of 5 MHz or more in HSE06, and the mean is of the changes' sizes, in the principal value whose axis lies nearest to that of HSE06's largest. DD-PBE0 has nearly HSE06's share of exact exchange in this host, so their agreement is little test.", "DD-PBE0": {"overlap_of_the_atoms'_spins": 0.98, "shells_with_the_same_sign_of_a": "8 of 8", "same_strongest_shell": true, "mean_change_in_the_largest_principal_value_percent": 4}, "r²SCAN": {"overlap_of_the_atoms'_spins": 0.94, "shells_with_the_same_sign_of_a": "8 of 8", "same_strongest_shell": true, "mean_change_in_the_largest_principal_value_percent": 15}, "PBEsol": {"overlap_of_the_atoms'_spins": 0.83, "shells_with_the_same_sign_of_a": "8 of 8", "same_strongest_shell": true, "mean_change_in_the_largest_principal_value_percent": 22}}, "host_crystal": {"space_group": "P2_1/c", "primitive_cell_Å": ["5.1534 0.0000 -0.0098", "0.0000 5.2249 0.0000", "-0.8617 0.0000 5.2606"], "supercell_matrix": [[-1, -2, -1], [1, -2, 1], [-2, 1, 1]], "nearest_image_Å": 12.5}, "run_times": ["a rough start in PBEsol or PBEsol+U, an HSE06 relaxation, and the couplings in HSE06 and then in the three other methods, in VASP (143 atoms): 10,298 s on 16 vCPUs (AMD EPYC)."]}